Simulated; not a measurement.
{"formula": "BaLaMgNbO6", "space_group": "F-43m", "property": "refractive index and optical absorption", "method": {"name": "r²SCAN by independent particles, moved to HSE06's gap, without excitons, local fields, phonons or spin–orbit coupling", "program": "dft", "known_error": "In our tests on 54 crystals with direct gaps over 1.2 eV, it missed the refractive index measured below the gap by 3% on average, while Abbe numbers were about a quarter too high, and absorption near the edge was often only half the measured."}, "notes": ["r²SCAN misplaces the f levels of La, so the transitions from or to them are unreliable.", "The onsets share the error of HSE06's gap. In our tests on 35 oxides of early transition metals to which it gave over 4 eV, HSE06's gap was always wider than the measured one, mostly an edge of absorption, by 1.0 eV on average.", "The remaining notes are on the crystal's structure and ground state.", "In a wide-gap oxide of Ti, V, Nb, Ta, Mo or W, the gap in r²SCAN is typically 0 to 15% below the measured edge of absorption, by our tests."], "structure": {"cell": {"a": 8.046}, "sites": [["Ba", "4a", 0, 0, 0], ["La", "4b", 0.5, 0.5, 0.5], ["Mg", "4c", 0.25, 0.25, 0.25], ["Nb", "4d", 0.75, 0.75, 0.75], ["O", "24g", 0.5042, 0.25, 0.25]], "relaxed_in": "r²SCAN", "starting_structure": "a calculated one from the Alexandria database"}, "values": {"refractive_index_at_long_wavelengths": 2.1, "electronic_permittivity": 4.42, "refractive_index_at_589_nm": 2.15, "abbe_number": 31, "onset_of_direct_absorption_at_1_per_μm_eV": 4.99, "onset_above_band_gap_eV": 0.22, "onset_of_direct_absorption_at_10_per_μm_eV": 5.12, "direct_absorption_at_589_nm_per_μm": 0, "efficiency_of_an_ideal_solar_cell_0.5_μm_thick_by_direct_absorption_percent": 0.0}, "ground_state": {"method": "r²SCAN", "program": "dft", "energy_above_hull_meV_per_atom": 61, "magnetic_order": "none"}, "notes_on_the_results": {"notes": ["Every transition is moved up by 1.22 eV, which makes the least direct gap 4.78 eV, as in HSE06. That is also its band gap, to within 0.02 eV.", "The transition across r²SCAN's least direct gap, at X, is forbidden or nearly so: its Kane energy 2|p|²/m is under 0.01 eV. The first transition at that point whose mean Kane energy is 1 eV or more lies 0.56 eV higher.", "Up to 12 eV, the mean ε₂, smoothed by 0.1 eV, has peaks of 3.2 at 5.4 eV, 6.9 at 6.6 eV and 7.0 at 11.2 eV."]}, "run_times": {"this_property": ["HSE06 single point (10 atoms, 4×4×4 k-mesh): 10 s on 16 vCPUs (AMD EPYC).", "r²SCAN single point with independent-particle optics (10 atoms, 5×5×5 k-mesh, 92 bands, k·p interpolation between the k-points): 25 s on 4 vCPUs (AMD EPYC).", "r²SCAN single point with independent-particle optics (10 atoms, 5×5×5 k-mesh, 1 k-point for the optics, 40 empty bands): 9 s on 4 vCPUs (AMD EPYC).", "Together these used 4.9 vCPU-minutes."]}}